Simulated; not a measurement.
{"formula": "Y2CoRu", "space_group": "Fm-3m", "property": "magnetocrystalline anisotropy and orbital moments", "method": {"name": "r²SCAN with spin–orbit coupling, in the projected form, by second variation, summed by tetrahedra", "program": "dft", "known_error": "On 20 ferromagnetic metals in our tests, given their measured structures and orders, it had the measured easy direction for 16 and the anisotropy constant within a factor of two for 10, but another order can reverse its sign. r²SCAN has no unique form for spins that can tilt. On 60 random magnets with small cells, in the DFT code but with smearing, older PAW data and coarser k-meshes, the spin–orbit part in its multicollinear form, which we trust less, differed from the projected form's by a median of 21%, and had the other sign for 6. In the projected form, second variation came within 10% of self-consistent runs for 56 of the 58 of those that had both."}, "notes": ["In the calculated order, spins are opposed in half of the Co–Co pairs at 4.81 Å. The real crystal's pattern can be another.", "The anisotropy is for 0 K, and includes the dipolar energy. We haven't tested the orbital moments against measurements.", "The remaining notes are on the crystal's structure and ground state.", "r²SCAN puts the magnetic metals Cr, Fe and Co too low in energy beside many of their compounds, so one that has been made can seem unstable, most of all where that element is among its competing phases.", "r²SCAN can give a metal moments that are too large, or that the real one lacks, and can choose the wrong order."], "structure": {"cell": {"a": 6.804}, "sites": [["Y", "8c", 0.25, 0.25, 0.25], ["Co", "4a", 0, 0, 0], ["Ru", "4b", 0.5, 0.5, 0.5]], "relaxed_in": "r²SCAN", "starting_structure": "a calculated one from the Alexandria database"}, "values": {"anisotropy_constant_MJ_per_m3": -0.16, "anisotropy_energy_meV_per_magnetic_atom": -0.079, "easy_plane_at_right_angles_to": "[1 1 −1]", "direction_is_clear_of_the_k_point_error": true, "orbital_moments_μB": {"spins along [1 1 −1]": {"Y": -0.002, "Co": 0.056}, "spins along [1 −1 0]": {"Y": -0.004, "Co": 0.056}}}, "ground_state": {"method": "r²SCAN", "program": "dft", "energy_above_hull_meV_per_atom": 69, "magnetic_order": "antiferromagnetic"}, "notes_on_the_results": {"notes": ["Spin–orbit coupling is added to the collinear state by second variation. In r²SCAN the spin moments within atomic spheres are Y ±0.05, Co ±1.61 μB.", "The spins lie in the plane at right angles to [1 1 −1]. Along [1 1 −1] they cost 0.079 meV per magnetic atom more, so K = −0.160 MJ/m³, to within about 0.019 from the k-points and how they are summed. The order has less symmetry than the crystal, and this is for the domain whose spins are reversed by the shortest step along [110] and kept by that along [011].", "In meV per magnetic atom, the energy along [1 −1 0] less that along [1 1 −1] is made of −0.067 from spin–orbit coupling in second variation with smearing, −0.010 from removing the smearing and −0.002 from the dipolar fields between the atoms (without a sample's shape). Half the change in each element's spin–orbit energy is Y −0.025, Co +0.001, Ru −0.039. That splits what two elements cause together equally between them, and would add up to the first part if second order were exact.", "Orbital moments are means over a site's atoms, projected on orthogonalised (Löwdin) atomic orbitals, in second variation, and positive where parallel to the atom's spin.", "The dipolar part is summed over the spin density of the run without spin–orbit coupling. It leaves out each atom's field on itself, taking an atom to be all the points that lie nearest to it.", "In its projected form, r²SCAN sees the spin density only along the direction that is being tested, so a tilt of the spins away from that direction has no exchange field.", "The finest k-mesh has 2,048 points. The directions' energies are summed on it by tetrahedra, which have no smearing but converge more slowly with the k-mesh. The density, the spin and orbital moments and the elements' shares have a Gaussian smearing of 0.1 eV. The PAW data and the cutoff, of 561 eV, are the defaults of the DFT code."]}, "run_times": {"this_property": ["r²SCAN single point (8 atoms, 256 k-points, spin-polarised): 22 s on 4 vCPUs (Intel Xeon).", "NumPy and SciPy, dipolar sum over the spin density: 6 s on 4 vCPUs (Intel Xeon).", "r²SCAN single point with force-theorem magnetic anisotropy, continued from the converged state (8 atoms, 256 k-points, 2,048-point k-mesh for the non-self-consistent bands, spin-polarised): 2.5 min on 4 vCPUs (Intel Xeon).", "Together these used 12 vCPU-minutes."]}}